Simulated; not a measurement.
{"formula": "Li3ZrCl7", "space_group": "Cm", "property": "orbital make-up of the electronic states", "method": {"name": "r²SCAN+rVV10, with Löwdin's projections of the states", "program": "our DFT code", "known_error": "In our tests on 61 crystals, our DFT code and VASP agreed within 0.05 eV on a centre and 1 point on a share nine times in ten, but another choice of orbitals often changes a share by 10 to 60% of itself, and typically moves a centre by 0.1 eV, or by 0.3 for an early metal's d and 0.7 for a metal's p."}, "notes": ["Our DFT code projects the states on free atoms' orbitals, made orthogonal by Löwdin's method, and our own script averages over energy, so counts and shares are approximate.", "A shell's centre is the mean energy of the middle 80% of its filled states, over all its element's atoms, and its marks are the means around their 10% and 90% points. Its count includes its share of the bonds, so a formally empty shell has one too.", "Energies are from the valence-band top, and states are counted down to −17 eV. A shell may have gaps between its marks, so its centre is a mean and needn't be a level. Weight in a distant band can pull a mark far out, and the centre too.", "The shares of the highest filled and the lowest empty state are means over any states that are degenerate with them. Those within 0.3 eV can differ, since a flatter band nearby can outweigh that state.", "The rest of the states lies in shells that aren't named, such as most elements' outer s, or in no orbital, as between the atoms. Most metals' empty p shells aren't projected on, so their neighbours' counts and shares take in part of that weight.", "The remaining notes are on the crystal's structure and ground state.", "The gap of a halide in r²SCAN+rVV10 is typically 25 to 35% too narrow, by our tests."], "values": {"filled_shells": {"Zr 4d": {"electrons_per_atom": 2.4, "centre_eV": null, "lower_mark_eV": null, "upper_mark_eV": -1.8}, "Cl 3p": {"electrons_per_atom": 5.5, "centre_eV": -1.52, "lower_mark_eV": -2.8, "upper_mark_eV": -0.5}}, "shares_within_0.3_eV_of_the_valence_band_top_percent": {"Cl 3p": 98, "Zr 4d": 1, "the rest": 1}, "shares_within_0.3_eV_of_the_conduction_band_bottom_percent": {"Zr 4d": 78, "Cl 3p": 17, "the rest": 5}, "shares_of_the_highest_filled_state_percent": {"Cl 3p": 97, "Zr 4d": 2, "the rest": 1}, "shares_of_the_lowest_empty_state_percent": {"Zr 4d": 79, "Cl 3p": 14, "the rest": 7}}, "structure": {"cell": {"a": 12.584, "b": 7.516, "c": 6.292, "beta": 93.14}, "sites": [["Li", "2a", 0, 0, 0], ["Li", "4b", 0.0859, 0.2455, 0.4812], ["Zr", "2a", 0.6787, 0, 0.0813], ["Cl", "2a", -0.0004, 0, 0.3614], ["Cl", "2a", 0.5153, 0, 0.3012], ["Cl", "2a", 0.8203, 0, 0.8365], ["Cl", "4b", 0.078, 0.2663, 0.8528], ["Cl", "4b", 0.2499, 0.2633, 0.3065]], "relaxed_in": "r²SCAN+rVV10", "starting_structure": "a calculated one from the Alexandria database"}, "ground_state": {"method": "r²SCAN+rVV10", "program": "our DFT code", "energy_above_hull_meV_per_atom": 65, "magnetic_order": "none"}, "notes_on_the_results": {"notes": ["Part of Zr 4d lies far down, among the s bands, which pull its lower mark down to −11.8 eV, and can pull its centre too, which comes out at −3.30 eV, so neither is given as a value."]}, "run_times": {"this_property": ["Our DFT code, r²SCAN+rVV10 single point with density of states (11 atoms, 4×4×4 k-mesh, 9×9×9 k-mesh for the density of states): 36 s on 16 vCPUs (Intel Xeon)."]}}